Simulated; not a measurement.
{"formula": "SrYPd4", "space_group": "F-43m", "property": "relaxed structure and formation energy", "method": {"name": "r²SCAN", "program": "dft", "known_error": "On alloys and other crystals with few anions or none in our tests, it missed measured formation enthalpies by 0.05 eV per atom and volumes by 1.5% on average. Its competing phases and elements may have used any of our builds. Put on one zero, their energies agreed within 0.13 meV per atom in nine of ten, but about one magnetic run in fifty ended in another state."}, "notes": ["A learned potential took the relaxation's first steps, and DFT finished it. No distortion of lower symmetry was looked for, except any that an order of spins or orbitals brings, so the crystal may be unstable against one.", "The hull is built from a list of measured and predicted phases of these elements, in the same method. Most of those were relaxed by a learned potential and then loosely by DFT, which in a few left the potential's cell as it was.", "In our tests the cohesive energies of 22 transition metals missed by 0.4 eV per atom on average, and a compound carries its elements' errors in proportion.", "The states at the Fermi level are averaged over about 0.1 eV.", "Our list of phases has no other structure of this formula, so none was compared."], "values": {"formation_energy_eV_per_atom": -0.694, "energy_above_hull_meV_per_atom": 98, "cohesive_energy_eV_per_atom": 4.41, "band_gap_eV": 0.0, "states_at_fermi_level_per_eV_per_atom": 0.57, "unenhanced_sommerfeld_coefficient_mJ_per_K2_per_mol_of_atoms": 1.35, "density_g_per_cm3": 8.59, "volume_Å3_per_atom": 19.4, "magnetic_order": "none", "dimensions_of_bonding": 3, "is_polar": false, "nearest_neighbours_Å": {"Pd–Pd": 2.73, "Sr–Pd": 3.21, "Y–Pd": 3.21}, "neighbours": {"Sr": "12 Pd at 3.21 Å and 4 Y at 3.36 Å", "Y": "12 Pd at 3.21 Å and 4 Sr at 3.36 Å", "Pd": "6 Pd (3 at 2.73 and 3 at 2.75 Å), 3 Y at 3.21 Å and 3 Sr at 3.21 Å [icosahedron]"}, "lowest_mixture_of_other_formulas": [{"formula": "Sr2Pd3", "space_group": "Cmce", "share_of_atoms": 0.417, "formation_energy_eV_per_atom": -0.644, "structure_is_from": "OQMD"}, {"formula": "YPd3", "space_group": "Pm-3m", "share_of_atoms": 0.417, "formation_energy_eV_per_atom": -0.883, "structure_is_from": "the Materials Project"}, {"formula": "Y3Pd5", "space_group": "Cmcm", "share_of_atoms": 0.167, "formation_energy_eV_per_atom": -0.93, "structure_is_from": "Alexandria"}], "energy_above_that_mixture_meV_per_atom": 98}, "structure": {"cell": {"a": 7.751}, "sites": [["Sr", "4a", 0, 0, 0], ["Y", "4c", 0.25, 0.25, 0.25], ["Pd", "16e", 0.6246, 0.6246, 0.6246]], "relaxed_in": "r²SCAN", "before_relaxation": {"source": "a calculated one from the Alexandria database", "space_group": "F-43m", "cell": {"a": 7.814}, "sites": [["Sr", "4a", 0, 0, 0], ["Y", "4c", 0.25, 0.25, 0.25], ["Pd", "16e", 0.6247, 0.6247, 0.6247]]}}, "notes_on_the_results": {"notes": ["The formation energy is relative to fcc Sr (ferromagnetic in r²SCAN, unlike the real metal; the moments lower that metal by about 8 meV per Sr atom), hcp Y (ferromagnetic in r²SCAN, unlike the real metal; the moments lower that metal by about 40 meV per Y atom) and fcc Pd (ferromagnetic in r²SCAN, unlike the real metal; the moments lower that metal by about 10 meV per Pd atom).", "No lower state came from starting with parallel or opposed spins."]}, "run_times": {"relaxation_and_ground_state": ["The learned potential PET-MAD, first guess at the structure, which DFT may not use (6 atoms): 14 s on 4 vCPUs (AMD EPYC).", "r²SCAN single point, 9 runs: from 4 s (6 atoms, 7×7×7 k-mesh, light settings) to 19 s (12 atoms, 216 k-points, spin-polarised, light settings) on 4 vCPUs, summing to 77 s.", "r²SCAN single point (12 atoms, 256 k-points, spin-polarised, light settings): 12 s on 16 vCPUs (AMD EPYC).", "r²SCAN relaxation (6 atoms, 7×7×7 k-mesh, 4 steps): 9 s on 4 vCPUs (AMD EPYC).", "r²SCAN single point with band energies (6 atoms, 7×7×7 k-mesh, bands at 72 k-points): 13 s on 4 vCPUs (AMD EPYC).", "Together these used 11 vCPU-minutes."]}}